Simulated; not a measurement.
{"formula": "ZnSO4·7H2O", "space_group": "P2_12_12_1", "property": "relaxed structure and ground state", "method": {"name": "MS2", "program": "VASP 6.6.1", "in_general": "The crystal is relaxed with density functional theory in VASP, a plane-wave PAW code, using MS2, a meta-GGA functional, with spin. DFT starts from a learned potential's guess (PET-MAD or PET-OMat) where that lies near the starting structure, and from the starting structure too where the guess goes far. A few collinear magnetic orders are tried wherever a moment survives, and the relaxation keeps the starting symmetry unless such an order lowers it. All this is at 0 K, for perfectly ordered crystals, without zero-point energy, spin–orbit coupling, a Hubbard U or long-range dispersion forces. VASP gives the energies, forces and stresses, and our own optimiser moves the atoms and the cell, with the stress corrected for the finite cutoff. In our tests, runs on one structure settled in states up to 0.17 eV per atom apart, and volumes were up to 8% too small."}, "structure": {"cell": {"a": 6.758, "b": 11.85, "c": 12.097}, "sites": [["Zn", "4a", 0.0395, 0.0807, 0.3964], ["H", "4a", -0.0104, 0.5202, 0.369], ["H", "4a", 0.0203, 0.896, 0.527], ["H", "4a", 0.025, 0.6372, 0.8897], ["H", "4a", 0.0489, 0.5678, 0.4839], ["H", "4a", 0.1042, 0.266, 0.2822], ["H", "4a", 0.1266, 0.7637, 0.1959], ["H", "4a", 0.0973, 0.906, -0.004], ["H", "4a", 0.2212, 0.5825, 0.9389], ["H", "4a", 0.1684, 0.7817, 0.9663], ["H", "4a", 0.1952, 0.8791, 0.4441], ["H", "4a", 0.1911, 0.4199, 0.7212], ["H", "4a", 0.2007, 0.9194, 0.7283], ["H", "4a", 0.243, 0.5431, 0.6808], ["H", "4a", 0.2513, 0.9542, 0.2479], ["S", "4a", 0.005, 0.2219, 0.8193], ["O", "4a", 0.002, 0.2421, 0.3347], ["O", "4a", 0.0163, 0.3472, 0.8218], ["O", "4a", 0.0628, 0.5019, 0.4361], ["O", "4a", 0.0704, 0.175, 0.9258], ["O", "4a", 0.0681, 0.9181, 0.4541], ["O", "4a", 0.1071, 0.6309, 0.9561], ["O", "4a", 0.1366, 0.179, 0.7286], ["O", "4a", 0.1999, 0.6858, 0.7043], ["O", "4a", 0.1896, 0.0294, 0.2465], ["O", "4a", 0.1941, 0.8616, 0.954], ["O", "4a", 0.2362, 0.5374, 0.1655]], "relaxed_in": "MS2", "starting_structure": "a measured one from the Crystallography Open Database", "before_relaxation": {"space_group": "P2_12_12_1", "cell": {"a": 6.772, "b": 11.728, "c": 11.973}, "sites": [["Zn", "4a", 0.0399, 0.0777, 0.3939], ["H", "4a", 0.015, 0.518, 0.374], ["H", "4a", 0.026, 0.885, 0.496], ["H", "4a", 0.038, 0.631, 0.903], ["H", "4a", 0.06, 0.568, 0.475], ["H", "4a", 0.085, 0.254, 0.271], ["H", "4a", 0.092, 0.754, 0.193], ["H", "4a", 0.122, 0.904, 0.005], ["H", "4a", 0.176, 0.585, 0.945], ["H", "4a", 0.186, 0.81, 0.965], ["H", "4a", 0.197, 0.871, 0.432], ["H", "4a", 0.21, 0.436, 0.714], ["H", "4a", 0.216, 0.912, 0.724], ["H", "4a", 0.238, 0.542, 0.695], ["H", "4a", 0.246, 0.964, 0.25], ["S", "4a", 0.0092, 0.2266, 0.817], ["O", "4a", 0.0047, 0.2392, 0.3293], ["O", "4a", 0.0171, 0.3511, 0.814], ["O", "4a", 0.0657, 0.5097, 0.4376], ["O", "4a", 0.0737, 0.1851, 0.9247], ["O", "4a", 0.0737, 0.9147, 0.4512], ["O", "4a", 0.1091, 0.627, 0.96], ["O", "4a", 0.1369, 0.1803, 0.7287], ["O", "4a", 0.1924, 0.6886, 0.7047], ["O", "4a", 0.1939, 0.0288, 0.2485], ["O", "4a", 0.2032, 0.8642, 0.964], ["O", "4a", 0.2269, 0.5318, 0.1726]]}}, "values": {"volume_Å3_per_atom": 8.97, "density_g_per_cm3": 1.97, "formation_energy_eV_per_atom": -1.087, "band_gap_eV": 5.18, "least_direct_gap_eV": 5.18, "magnetic_order": "none"}, "measured": ["The calculation began from the structure of COD 9017540 (Anderson et al., Mineralogical Magazine, 2005)."], "notes_on_the_results": {"notes": ["Relaxed ZnSO₄·7H₂O: space group P2_12_12_1, 108 atoms in the primitive cell, 8.97 Å³ per atom, 1.97 g/cm³", "Neighbours: Zn has 6 O at 2.05 to 2.16 Å [ZnO₆ octahedron, angles 86 to 97°]. H1, H2, H3, H4, H6, H7, H8, H9, H11, H12 and H14 have 1 O at 0.97 to 0.98 Å, and face 1 O at 1.77 to 1.94 Å (O–H···O 159 to 173°). H5, H10 and H13 have 1 O at 0.98 Å, and face 1 O at 1.72 to 1.74 Å (O–H···O 173 to 178°). S has 4 O at 1.47 to 1.50 Å. O1, O5, O6, O9, O10 and O11 have 2 H at 0.97 to 0.98 Å (104 to 109° apart) and 1 Zn at 2.05 to 2.16 Å. O2, O4, O7 and O8 have 1 S at 1.47 to 1.50 Å. O3 has 2 H at 0.98 Å (105° apart).", "The strongest bonds, judged by their lengths, form separate ZnO₆H₁₂, SO₄ and H₂O groups, and the shortest contact between those is H–O at 1.72 Å. Between atoms other than H it is O–O at 2.70 Å.", "DFT ends in this structure both from the starting structure and from a learned potential's guess.", "Formation energy: −1.087 eV per atom, from hcp Zn (space group P6_3/mmc), H₂ molecules, orthorhombic S₈ (space group Fddd) and O₂ molecules.", "Magnetism: no moments survive from a start with parallel spins.", "Band gap (MS2): 5.18 eV, direct, at Γ. The valence bands are as high at a point near k = (0.26, 0, 0), to within 0.01 eV. Here k is in the reciprocal axes of the conventional cell."]}, "run_times": {"this_calculation": ["The learned potential PET-MAD, first guess at the structure, which DFT may not use (108 atoms): 69 s on 4 vCPUs (Intel Xeon).", "VASP, MS2 single point, 2 runs (108 atoms, 8 k-points, spin-polarised, light settings): 19 to 20 min each on 16 vCPUs (Intel Xeon).", "The learned potential PET-OMat, finite-difference Hessian to precondition DFT's relaxation, 4 runs (108 atoms): 51 to 69 s each on 4 vCPUs, summing to 4.0 min.", "VASP, MS2 relaxation, 2 runs (108 atoms): 1.8 h (8 k-points, 10 steps) and 4.0 h (4 k-points, 21 steps) on 16 vCPUs.", "VASP, MS2 relaxation (108 atoms, 24 k-points, 3 steps): 54 min on 32 vCPUs (AMD EPYC).", "VASP, MS2 relaxation, unconverged (108 atoms, 4 k-points, 26 steps): 4.7 h on 16 vCPUs (AMD EPYC).", "VASP, MS2 single point with band energies (108 atoms, 12 k-points, bands at 58 k-points): 2.4 h on 16 vCPUs (AMD EPYC).", "Together these used 247 vCPU-hours."]}}